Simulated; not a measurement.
{"formula": "PrAu2In", "space_group": "Fm-3m", "property": "surface energy and work function", "of": {"face": "(1 1 0)", "termination": "PrAu2In, with PrAu2In at 2.52 Å beneath it as cut"}, "method": {"name": "r²SCAN on a slab", "program": "our DFT code", "known_error": "In our r²SCAN tests, work functions were 0.2 eV too low on average and up to 0.7 (37 faces of 16 crystals), and five elements' mean surface energies within 21% of measurement; compounds' are untested."}, "notes": ["The surface stress is rough: in our test on one face of a metal, it went from 0.8 to 1.9 N/m with the mesh and the thickness.", "The cut breaks 11.1 Au–Au (3.56 Å), 11.1 Au–In (3.09 Å), 11.1 Pr–Au (3.09 Å) and 11.1 Pr–In (3.56 Å) bonds per nm², for the two new faces together.", "The slab is bare and stoichiometric. A learned potential (PET-OMat) chose its cut and starting positions, from which r²SCAN relaxed it. A reconstruction may have been missed, and no other thickness was tried.", "The values leave out spin–orbit coupling.", "The remaining notes are on the crystal's structure and ground state.", "Pr is calculated as trivalent, with its 4f electrons held in the core, so their moment and levels are left out. Its PAW file is pslibrary's, regenerated with an added f projector that was set by agreement with VASP.", "The ground state's values with spin–orbit coupling are our DFT code's without it, plus the changes that VASP finds in r²SCAN, since our DFT code can't add it with our PAW files that hold 4f electrons in the core."], "values": {"surface_energy_J_per_m2": 0.95, "work_function_eV": 3.5, "tensile_surface_stress_averaged_over_directions_N_per_m": 1.9, "outer_atoms_move_out_from_slab_middle_A": {"Pr": 0.1, "Au": -0.08, "In": -0.01}}, "structure": {"cell": {"a": 7.129}, "sites": [["Pr", "4a", 0, 0, 0], ["Au", "8c", 0.25, 0.25, 0.25], ["In", "4b", 0.5, 0.5, 0.5]], "relaxed_in": "r²SCAN", "starting_structure": "a measured one from the Crystallography Open Database", "slab": {"atoms": 24, "thickness_A": 15.1, "surface_cell": {"a": 5.04, "b": 7.13, "gamma": 90.0}}}, "ground_state": {"method": "r²SCAN", "program": "our DFT code", "energy_above_hull_meV_per_atom": 0, "magnetic_order_without_4f_moments": "none"}, "run_times": {"this_property": ["The learned potential PET-OMat, first guess at the structure, which DFT may not use (4 atoms): 8 s on 4 vCPUs (AMD EPYC).", "The learned potential PET-OMat, screening and relaxations of candidate slabs, 3 runs (at most 112 atoms): from 30 s (1 face) to 2.5 min (8 faces) on 16 vCPUs (AMD EPYC), summing to 3.7 min.", "Our DFT code, r²SCAN relaxation in a fixed cell, 5 runs (cell with vacuum): from 14 s (16 atoms, 64 k-points, 5 steps) to 57 s (32 atoms, 40 k-points, 5 steps) on 16 vCPUs (AMD EPYC), summing to 2.6 min.", "Our DFT code, r²SCAN single point, 5 runs: from 14 s (16 atoms, 121 k-points, cell with vacuum) to 49 s (32 atoms, 77 k-points, cell with vacuum) on 16 vCPUs (AMD EPYC), summing to 2.5 min.", "Our DFT code, r²SCAN single point, 4 runs: from 32 s (4 atoms, 1,936 k-points) to 79 s (4 atoms, 2,288 k-points) on 4 vCPUs (AMD EPYC), summing to 3.7 min.", "Together these used 2.6 vCPU-hours.", "These runs were for 5 cuts of its faces together."]}}